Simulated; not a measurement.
{"formula": "Co2Ta9S6", "space_group": "P-62m", "property": "dilute substitutional solute", "of": {"solute": "Al"}, "method": {"name": "r²SCAN supercell, relaxed in a fixed cell and corrected for its strain", "program": "dft", "known_error": "In pure non-magnetic metals, plain r²SCAN missed 22 measured heats of solution by 0.13 eV on average and up to 0.5, 32 changes of volume by 0.6 Å³ and up to 3.8, with transition metals' the worst, and 18 bindings with a vacancy by 0.07 eV and up to 0.2, and all three heats at saturation were 0.3 to 0.7 eV too high; no compound was checked; no magnet was checked in this functional."}, "notes": ["An element's sites are numbered in the order in which the structure lists them.", "The values leave out spin–orbit coupling.", "The remaining notes are on the crystal's structure and ground state.", "A measured crystal that otherwise matches it is reported with a distortion to a lower symmetry, which the calculated one lacks.", "r²SCAN can give a metal moments that are too large, or that the real one lacks, and can choose the wrong order."], "caution": "The crystal's structure or ground state is in some doubt; see the notes after the results.", "structure": {"cell": {"a": 10.224, "c": 3.346}, "sites": [["Co", "2c", "1/3", "2/3", 0], ["Ta", "3f", 0.4556, 0, 0], ["Ta", "6k", 0.2002, 0.737, 0.5], ["S", "3f", 0.7037, 0, 0], ["S", "3g", 0.2728, 0, 0.5]], "relaxed_in": "r²SCAN", "starting_structure": "a calculated one from the Materials Project"}, "values": {"replaces": "Co", "heat_of_solution_from_its_element_eV": -0.2, "chemical_potential_of_the_replaced_atom_for_that_heat_from_its_element_eV": -0.43, "heat_of_solution_at_saturation_eV": 0.73, "change_of_volume_Å3_per_solute_atom": 2.9}, "ground_state": {"method": "r²SCAN", "program": "dft", "energy_above_hull_meV_per_atom": 0, "magnetic_order": "antiferromagnetic"}, "notes_on_the_results": {"notes": ["One atom of Al took the place of one of Co or Ta or S in an antiferromagnetic supercell of 68 atoms that repeats every 10.8 Å, and the atoms were relaxed in the fixed cell. Each of ten unlike sites was calculated.", "Its heat of solution on Co is −0.20 eV, counted from fcc Al (space group Fm-3m), so dissolving it gives off heat. That is for the growth of the host that favours the solute most, with a chemical potential, counted from the element at 0 K, of −0.43 eV for Co, in equilibrium with solid Ta₃S₂ from the Materials Project. The heat would be 0.50 eV on Ta2, 0.53 eV on Ta2, 0.55 eV on Ta2, 1.20 eV on Ta1, 1.21 eV on Ta1, 1.38 eV on S1, 1.42 eV on S1, 2.60 eV on S2 and 2.62 eV on S2, in the growth that favours each. So those differences needn't be site preferences. The Al prefers the site of Co to that of Ta2 by 1.01 eV where the host is grown poorest in Co or S, and the site of Co to that of Ta2 by 0.33 eV where it is poorest in Ta. At saturation the heat on Co is 0.73 eV, with chemical potentials, counted from the elements at 0 K, of −0.93 eV for Al and −0.43 eV for Co, in equilibrium with solid Ta₂S₃ (structure by analogy), solid Ta₃S₂ from the Materials Project and solid Co₂TaAl from the Materials Project. That heat depends on how stable solid Ta₂S₃ really is, for which only a predicted structure was used. The higher the heat at saturation, the less dissolves.", "With the Al on Co, relaxing moves the nearest atoms: 6 Ta by 0.10 Å outwards. The Al stays on the site, and as nearest neighbours has 9 Ta at 2.58 to 2.87 Å. By the cell's stress and the host's bulk modulus, each atom of Al would swell the crystal by 2.9 Å³, or 16% of a mean atom's volume. The Al itself has next to no moment. The cell has a net moment of 1.14 μB.", "On Ta2 the Al would change the volume by −2.0 Å³, and has 2 Co at 2.33 Å and 3 S at 2.38 to 2.53 Å. On Ta2 it would change the volume by −1.7 Å³, and has 2 Co at 2.34 Å and 3 S at 2.38 to 2.59 Å. On Ta2 it would change the volume by −1.9 Å³, and has 2 Co at 2.34 Å and 3 S at 2.38 to 2.59 Å. On Ta1 it would change the volume by −4.0 Å³, and has 3 S at 2.57 to 2.75 Å, 2 Co at 2.84 Å and 4 Ta at 3.05 Å. On S1 it would change the volume by +0.2 Å³, and has 5 Ta at 2.69 to 2.88 Å and 4 S at 3.16 Å.", "No site between the atoms was calculated. Each cell was relaxed again after the Al had been pushed 0.3 Å off its place, so that no symmetry could hold it. That gained no more than 0.02 eV. A lower form may still have been missed. Zero-point motion and the entropy of vibrations are left out.", "The remaining notes are on the crystal's structure and ground state.", "In its magnetic order, a distortion shifts atoms by up to 0.01 Å, which is averaged out in the structure that is given."]}, "run_times": {"this_property": ["Choice of a supercell: 1 s on 16 vCPUs (AMD EPYC).", "r²SCAN single point, 13 runs (spin-polarised): from 5.4 min to 19 min (both of those: 68 atoms, 144 k-points) on 16 vCPUs, summing to 2.5 h.", "r²SCAN relaxation in a fixed cell, 30 runs (68 atoms, 16 k-points, spin-polarised): from 89 s (5 steps) to 6.6 min (9 steps) on 16 vCPUs, summing to 1.8 h.", "Together these used 69 vCPU-hours.", "Its runs, timed or not, include those on the perfect crystal, but not any shared ones behind its elements' energies and its competing phases."]}}